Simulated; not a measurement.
{"formula": "TlPu2I6", "space_group": "P-31m", "property": "relaxed structure and formation energy", "method": {"name": "r²SCAN+rVV10", "program": "dft", "known_error": "On compounds of Pa to Cm in our tests, with or without rVV10, it missed over 50 measured formation enthalpies by 0.07 to 0.08 eV per atom and 147 volumes by 2.2% on average."}, "notes": ["A learned potential took the relaxation's first steps, and DFT finished it. No distortion of lower symmetry was looked for, except any that an order of spins or orbitals brings, so the crystal may be unstable against one.", "The values with spin–orbit coupling rest on a further run, with no atom moved and the spins started along c. All the others leave it out. With Pa to Cm we haven't tested the coupling's effect on the formation energy against measurement, and it can differ much between functionals and between programs.", "The hull is built from a list of measured and predicted phases of these elements, in the same method. Most of those were relaxed by a learned potential and then loosely by DFT, which in a few left the potential's cell as it was.", "In our tests the cohesive energies of Th to Cm missed by up to 1 eV per atom.", "Without spin–orbit coupling, which lowers free atoms of Tl, Pb, Bi and Po, the cohesive energy is too high.", "The density takes Pu's mass number as 244.", "Our list of phases has no other structure of this formula, so none was compared.", "A partly filled 5f shell has several states in r²SCAN, and a calculation can end in one that is up to 0.1 eV per atom above the lowest, with another gap and another ranking of the magnetic orders.", "The moments on plutonium are the spins alone, without the orbital moment, which opposes the spin and is usually as large or larger. The real moments on plutonium, and their order, may be quite different, or they may vanish. With five 5f electrons plutonium's real moment is about 1 μB at most, and with six it is zero, so a larger spin here doesn't mean a larger real moment.", "Plutonium has no stable isotope, so this crystal is radioactive.", "r²SCAN+rVV10 can choose the wrong magnetic order, or give one to a crystal that really has none."], "caution": "Some of these results are doubtful; see the notes after them.", "values": {"formation_energy_eV_per_atom": -1.268, "energy_above_hull_meV_per_atom": 21, "cohesive_energy_eV_per_atom": 3.32, "band_gap_eV": 0.22, "gap_is_direct": true, "least_direct_gap_eV": 0.22, "density_g_per_cm3": 5.9, "volume_Å3_per_atom": 45.49, "magnetic_order": "ferromagnetic", "kind_of_order_is_decided_in_this_method": false, "net_moment_μB_per_formula_unit": 11.0, "formation_energy_with_spin_orbit_eV_per_atom": -1.191, "band_gap_with_spin_orbit_eV": 0.2, "dimensions_of_bonding": 3, "is_polar": false, "nearest_neighbours_Å": {"Pu–I": 3.15, "Tl–I": 3.44}, "neighbours": {"Tl": "6 I at 3.44 Å [TlI₆ octahedron, angles 86 to 94°]", "Pu": "6 I at 3.15 Å [PuI₆ octahedron, angles 86 to 96°]", "I": "2 Pu at 3.15 Å and 1 Tl at 3.44 Å"}, "lowest_mixture_of_other_formulas": [{"formula": "Pu2I5", "space_group": "P2_1/m", "share_of_atoms": 0.778, "formation_energy_eV_per_atom": -1.451, "structure_is_by_analogy": true}, {"formula": "TlI", "space_group": "Cmcm", "share_of_atoms": 0.222, "formation_energy_eV_per_atom": -0.724, "structure_is_from": "the Materials Project"}], "energy_above_that_mixture_meV_per_atom": 21}, "structure": {"cell": {"a": 7.995, "c": 7.396}, "sites": [["Tl", "1a", 0, 0, 0], ["Pu", "2d", "1/3", "2/3", 0.5], ["I", "6k", 0.3627, 0, 0.2501]], "relaxed_in": "r²SCAN+rVV10", "before_relaxation": {"source": "a calculated one from the Alexandria database", "space_group": "P-31m", "cell": {"a": 8.027, "c": 7.703}, "sites": [["Tl", "1a", 0, 0, 0], ["Pu", "2d", "1/3", "2/3", 0.5], ["I", "6k", 0.3646, 0, 0.2612]]}}, "notes_on_the_results": {"notes": ["Opposed spins lay about as low or lower in the rougher runs, and that order may not have been relaxed in the structure by which parallel spins then gained, so the kind of order isn't decided.", "Through its 6 I, Tl shares corners with 12 Pu. Through its 6 I, Pu shares edges with 3 Pu, and corners with 6 Tl.", "The formation energy is relative to hcp Tl, distorted δ-Pu (not its usual form, antiferromagnetic in r²SCAN+rVV10, unlike the real metal) and solid I₂.", "A distortion to a lower symmetry strains the crystal by up to 1.3% and shifts atoms by up to 0.03 Å, which is averaged out in the structure that is given. Before that averaging, Pu has 6 I (2 at 3.14, 2 at 3.15 and 2 at 3.17 Å).", "The band gap is direct, at L. Both edges of the gap belong to the majority spin. The valence bands are as high at M, to within 0.01 eV. r²SCAN puts the filled 5f levels of plutonium too high and the empty ones too low, so the real gap may be much wider than r²SCAN's, as it was by 1.5 to 2 eV in our tests of three dioxides.", "Spin–orbit coupling changes the gap by at most a third, and on average narrows the direct gaps by under a third of the least one, so the bands are taken not to be inverted by it.", "A run with spin–orbit coupling can settle in several states, so it was started both afresh and from the saved density of a run without the coupling. The start from the density gives the values with the coupling, since it ended 36 meV per Pu atom below the fresh start, which had no gap, or one under 0.05 eV. These starts can't rule out a still lower state. Each run that read the density was on the DFT code, and its time includes a repeat of the run that saved it."]}, "run_times": {"relaxation_and_ground_state": ["The learned potential PET-OMat, first guess at the structure, which DFT may not use (9 atoms): 10 s on 4 vCPUs (Intel Xeon).", "r²SCAN+rVV10 single point, 6 runs (9 atoms, spin-polarised): from 58 s (96 k-points, light settings) to 2.1 min (81 k-points, light settings) on 4 vCPUs (Intel Xeon), summing to 9.3 min.", "r²SCAN+rVV10 single point, 19 runs (spin-polarised): from 19 s to 6.1 min (both of those: 18 atoms, 48 k-points, light settings) on 16 vCPUs, summing to 38 min.", "r²SCAN+rVV10 relaxation, 6 runs (spin-polarised): from 51 s (9 atoms, 7×7×7 k-mesh, 2 steps) to 7.5 min (9 atoms, 48 k-points, 11 steps) on 16 vCPUs, summing to 22 min.", "r²SCAN+rVV10 single point with band energies, 3 runs (9 atoms, spin-polarised): from 2.3 min (36 k-points, bands at 14 k-points) to 2.8 min (90 k-points, bands at 55 k-points) on 16 vCPUs (Intel Xeon), summing to 7.7 min.", "r²SCAN+rVV10+SOC single point with band energies (9 atoms, 36 k-points, bands at 14 k-points): 12 min on 16 vCPUs (AMD EPYC).", "r²SCAN+rVV10+SOC single point with band energies, 2 runs (9 atoms, 36 k-points): 36 min (bands at 14 k-points) and 62 min (with a search for the band edges over many further k-points) on 4 vCPUs (Intel Xeon).", "Together these used 28 vCPU-hours."]}}